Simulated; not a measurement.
{"material": "amorphous SiO₂/largely crystalline HfO₂ with an oxide layer of 50% Be and 50% La, at 3.6×10¹⁴ cations/cm²", "family": "thinner and thicker dipole layers between amorphous silica and largely crystalline hafnia", "design": {"dopant": "La", "codopant": "Be", "share": 50, "cations": 4}, "added_cations_1e14_per_cm2": {"Be": 1.81, "La": 1.81}, "method": "Learned potentials made this structure. NEP89 quenched the two films, and PET-MAD relaxed them, and then, with every mass set to 25 u, melted the middle of the stack at 5000 K, held it at 3200 K for 4.5 ps, cooled it to 1400 K in 9 ps and then to 100 K, and relaxed it. r²SCAN at 500 eV (PAW, Γ point, dipole correction) then relaxed it for up to 12 steps, towards 0.12 eV/Å. Atoms tagged 0 stayed where the potentials put them, and those tagged 2 moved as one body. The undoped stacks' and crystalline oxides' values were calculated beforehand in the DFT code, with the same PAW files. A threshold shift is the vacuum step of a blank, which is the same stack with a layer of HfO₂, less this stack's. The blank's layer has as many cations as this one. What HSE06 adds to the blank is taken from a blank with eight. No cell was tested for whether bonds still join the silica to the hafnia.", "check_against_measurements": "At this dose the method failed its check. With La, Al and Y, mean shifts from the blank were 0.165 V off, where predicting no shift gives 0.166, though the three came out in the measured order. From the stack with no layer, which wasn't the check's zero, they were 0.05 V off. The measured values were interpolated or scaled from other doses, and the other elements and quantities are unchecked at this one. No measured shift was compared for Be. Measured with La alone, in other stacks: −55 mV for each 10¹⁴/cm² (Suarez-Segovia et al., IEEE Electron Device Letters), and −0.35 V from a cap of unknown dose (Sato et al., VLSI Symposium 2008).", "limits": "There is no silicon channel, gate metal or fixed charge, and the layer was put at the interface by hand. The potentials have no explicit long-range electrostatics. PET-MAD's energies favour large dipoles more than r²SCAN's do, so it probably exaggerates differences between layers. The slab's free faces can set its gap. The melt's height is fixed by an assumed volume for each oxide, which the added thickness mostly repeats.", "note": "This is one small glass. Its step scatters from glass to glass by 0.6 to 1.2 V, depending on the layer, so only the mean of many is a prediction. A state's shares are as the DFT code divides it among the atoms, and another division would give other shares.", "zero_of_the_shifts": "The blank only adds HfO₂ to HfO₂, which should shift nothing, yet its vacuum step lies 0.21 ± 0.05 V from that of the stack with no layer, for an unknown cause. So the zero of these shifts is unsure by about that much, and those from the blank were mostly more negative than the measured ones.", "threshold_shift_of_all_cells_V": {"mean": -0.301, "standard_error": 0.077, "cells": 127, "mean_from_the_stack_with_no_layer": -0.089}, "r2SCAN": {"vacuum_step_hafnia_less_silica_eV": -2.216, "slab_gap_eV": 3.747, "highest_filled_state_shares": {"O": 0.94, "Si": 0.03, "Hf": 0.01, "Be": 0.02, "La": 0.0}, "lowest_empty_state_shares": {"O": 0.42, "Si": 0.0, "Hf": 0.56, "Be": 0.0, "La": 0.02}, "threshold_shift_V": 1.097, "largest_force_left_eV_per_angstrom": 0.113, "dopants": {"Be": {"effective_coordination_number": 2.73, "oxygen_bond_angstrom": 1.557, "share_of_its_oxygens_on_Si": 0.67, "share_of_its_oxygens_on_Hf": 0.33}, "La": {"effective_coordination_number": 5.17, "oxygen_bond_angstrom": 2.43, "share_of_its_oxygens_on_Si": 0.33, "share_of_its_oxygens_on_Hf": 0.83}}, "Si_O_Si_bridges": 43, "oxygens_on_one_Si": 10, "O_O_bonds": 0}, "HSE06_on_that_structure": {"vacuum_step_hafnia_less_silica_eV": -2.354, "slab_gap_eV": 4.896}, "structure_from_the_learned_potentials": {"cell_angstrom": [10.5, 10.5, 28.0], "elements": "O O O O Si O O Si O O O Si O O Si O O Si O O O O O O O O O O Si O Si O Si O O Si O Si O O O O Si O Si O O Si O O Si Si Si O O Si O O O O O Si Si O Si Si O Si Si Si O O O O O O O O O O O Hf Hf O Hf Hf O O O O O O O O O O O O O Hf O Hf O Hf O O O Hf O O O O Hf O O O O O Hf O Hf O Hf Hf Hf Hf Hf Hf Hf Hf O O O Hf Hf O O Hf O O O Hf O Hf Be O Be O O O La La O", "tags": "101111010100111100110011010010011000100010010101010101110000000101001001112111112221212111222121222222121211122211112212112111112122122222221112111111111", "positions_angstrom": [[0.928, 2.039, 9.952], [8.316, 8.392, 5.667], [6.2, 4.556, 11.865], [4.412, 0.271, 12.916], [5.9, 0.632, 12.384], [0.084, 7.905, 13.632], [6.318, 6.711, 5.488], [6.463, 3.686, 13.188], [1.421, 1.264, 5.742], [8.475, 8.726, 14.717], [6.534, 1.057, 6.167], [5.37, 5.598, 6.18], [4.946, 8.867, 10.295], [4.56, 5.115, 9.746], [8.088, 7.259, 10.831], [1.324, 3.353, 12.067], [9.181, 1.003, 5.809], [1.27, 0.757, 9.039], [8.902, 1.007, 14.459], [9.565, 2.098, 12.123], [0.269, 9.429, 5.943], [5.67, 9.144, 5.975], [8.254, 7.365, 12.414], [3.146, 7.279, 9.497], [2.613, 5.385, 7.783], [6.655, 6.626, 10.445], [7.86, 4.992, 8.345], [8.038, 2.604, 7.525], [5.468, 5.691, 10.97], [3.978, 0.631, 5.943], [2.709, 4.539, 6.399], [9.192, 6.306, 10.141], [3.789, 7.892, 10.882], [3.137, 3.019, 6.696], [5.168, 0.045, 8.241], [8.206, 8.943, 8.567], [1.258, 10.051, 10.119], [0.126, 0.5, 6.326], [1.202, 4.577, 5.807], [2.591, 0.856, 8.113], [2.256, 4.799, 15.765], [9.595, 8.329, 7.989], [6.825, 8.054, 6.25], [4.431, 6.688, 11.773], [2.78, 1.459, 6.612], [6.062, 0.639, 10.759], [8.992, 4.563, 6.005], [9.044, 7.457, 13.834], [10.44, 6.802, 6.015], [8.037, 3.623, 13.827], [10.389, 5.257, 6.488], [2.342, 10.297, 11.346], [3.793, 6.082, 8.624], [1.787, 0.66, 12.626], [9.609, 3.809, 10.263], [9.244, 2.378, 13.683], [3.939, 5.173, 5.511], [8.042, 10.459, 8.002], [7.034, 8.044, 7.879], [0.086, 0.824, 7.938], [4.993, 6.322, 7.581], [9.786, 8.22, 6.373], [7.77, 4.099, 6.995], [8.16, 8.754, 10.158], [9.235, 4.966, 9.214], [4.92, 10.421, 9.847], [6.305, 4.276, 6.337], [5.329, 0.082, 6.618], [0.144, 2.865, 11.098], [7.97, 1.132, 6.89], [10.423, 5.112, 8.122], [2.751, 8.768, 11.762], [4.615, 3.484, 18.898], [0.514, 5.492, 17.387], [5.833, 7.091, 22.457], [7.098, 3.354, 18.318], [4.437, 2.07, 16.361], [9.721, 3.482, 18.899], [6.162, 2.16, 12.894], [5.228, 10.066, 15.528], [8.595, 1.839, 20.695], [1.875, 8.836, 22.084], [4.462, 0.087, 20.984], [6.88, 10.2, 13.213], [9.709, 3.589, 20.984], [5.791, 5.167, 18.409], [5.874, 5.334, 20.501], [8.832, 6.096, 14.642], [4.472, 6.736, 18.819], [9.653, 7.343, 18.893], [8.275, 7.085, 22.51], [3.023, 0.087, 22.508], [3.346, 5.338, 20.696], [7.192, 1.433, 16.478], [0.582, 7.089, 22.456], [9.0, 4.175, 16.435], [5.833, 3.587, 22.459], [0.625, 8.835, 20.499], [3.023, 3.587, 22.512], [1.875, 5.337, 22.084], [8.274, 0.086, 22.508], [7.127, 8.836, 22.085], [2.054, 10.354, 18.274], [1.875, 1.835, 22.084], [9.946, 0.2, 18.924], [0.623, 5.338, 20.497], [2.919, 2.494, 14.184], [8.278, 9.141, 18.313], [2.207, 7.508, 17.7], [3.346, 1.838, 20.695], [8.597, 8.836, 20.695], [8.595, 5.338, 20.694], [9.188, 5.356, 18.209], [7.465, 0.48, 18.722], [9.886, 9.127, 17.003], [10.476, 3.121, 14.431], [8.274, 3.588, 22.511], [5.873, 1.829, 20.502], [0.818, 8.788, 18.34], [0.623, 1.828, 20.5], [3.979, 3.76, 15.393], [4.642, 0.205, 18.805], [7.126, 1.835, 22.086], [3.741, 0.615, 14.738], [7.24, 10.226, 15.167], [2.581, 5.508, 17.737], [1.204, 1.598, 18.54], [0.536, 3.728, 16.242], [4.46, 3.588, 20.988], [5.631, 1.796, 18.144], [3.023, 7.086, 22.509], [5.874, 8.835, 20.501], [6.921, 8.941, 17.009], [9.712, 0.088, 20.982], [7.126, 5.337, 22.086], [3.346, 8.837, 20.694], [0.583, 3.589, 22.453], [4.461, 7.089, 20.985], [5.833, 0.088, 22.457], [0.582, 0.087, 22.456], [1.967, 3.344, 17.885], [8.559, 1.974, 17.876], [7.41, 6.156, 17.922], [9.712, 7.088, 20.982], [8.564, 4.712, 15.002], [2.428, 9.948, 15.5], [1.982, 2.288, 12.915], [4.445, 5.152, 16.854], [3.528, 0.528, 10.464], [10.496, 1.83, 16.939], [0.288, 9.838, 14.597], [4.398, 8.892, 17.48], [5.552, 4.288, 14.357]]}, "structure_after_r2SCAN": {"cell_angstrom": [10.5, 10.5, 28.0], "elements": "O O O O Si O O Si O O O Si O O Si O O Si O O O O O O O O O O Si O Si O Si O O Si O Si O O O O Si O Si O O Si O O Si Si Si O O Si O O O O O Si Si O Si Si O Si Si Si O O O O O O O O O O O Hf Hf O Hf Hf O O O O O O O O O O O O O Hf O Hf O Hf O O O Hf O O O O Hf O O O O O Hf O Hf O Hf Hf Hf Hf Hf Hf Hf Hf O O O Hf Hf O O Hf O O O Hf O Hf Be O Be O O O La La O", "tags": "101111010100111100110011010010011000100010010101010101110000000101001001112111112221212111222121222222121211122211112212112111112122122222221112111111111", "positions_angstrom": [[1.0, 2.101, 9.866], [8.316, 8.392, 5.667], [6.216, 4.528, 11.806], [4.471, 0.244, 12.826], [5.95, 0.652, 12.312], [0.068, 7.698, 13.585], [6.318, 6.711, 5.488], [6.577, 3.675, 13.113], [1.421, 1.264, 5.742], [8.506, 8.695, 14.607], [6.534, 1.057, 6.167], [5.37, 5.598, 6.18], [4.993, 8.908, 10.336], [4.534, 5.098, 9.744], [8.071, 7.239, 10.8], [1.363, 3.41, 11.966], [9.181, 1.003, 5.809], [1.27, 0.757, 9.039], [9.016, 0.954, 14.357], [9.663, 1.993, 11.985], [0.269, 9.429, 5.943], [5.67, 9.144, 5.975], [8.185, 7.289, 12.391], [3.198, 7.314, 9.486], [2.613, 5.385, 7.783], [6.65, 6.606, 10.375], [7.86, 4.992, 8.345], [8.038, 2.604, 7.525], [5.475, 5.681, 10.932], [3.978, 0.631, 5.943], [2.709, 4.539, 6.399], [9.202, 6.299, 10.144], [3.831, 7.914, 10.876], [3.137, 3.019, 6.696], [5.168, 0.045, 8.241], [8.206, 8.943, 8.567], [1.239, 10.09, 10.157], [0.126, 0.5, 6.326], [1.202, 4.577, 5.807], [2.591, 0.856, 8.113], [2.406, 4.863, 15.533], [9.595, 8.329, 7.989], [6.825, 8.054, 6.25], [4.474, 6.702, 11.758], [2.78, 1.459, 6.612], [6.09, 0.713, 10.694], [8.992, 4.563, 6.005], [9.002, 7.361, 13.793], [10.44, 6.802, 6.015], [8.181, 3.546, 13.667], [10.389, 5.257, 6.488], [2.383, 10.325, 11.328], [3.793, 6.082, 8.624], [1.846, 0.705, 12.609], [9.592, 3.794, 10.246], [9.364, 2.29, 13.536], [3.939, 5.173, 5.511], [8.042, 10.459, 8.002], [7.034, 8.044, 7.879], [0.086, 0.824, 7.938], [4.993, 6.322, 7.581], [9.786, 8.22, 6.373], [7.77, 4.099, 6.995], [8.164, 8.743, 10.16], [9.235, 4.966, 9.214], [4.943, 10.446, 9.831], [6.305, 4.276, 6.337], [5.329, 0.082, 6.618], [0.197, 2.882, 11.009], [7.97, 1.132, 6.89], [10.423, 5.112, 8.122], [2.774, 8.789, 11.745], [4.893, 3.545, 18.701], [0.622, 5.496, 17.086], [6.172, 7.132, 22.251], [7.364, 3.425, 18.119], [4.56, 2.128, 16.223], [9.99, 3.504, 18.692], [6.145, 2.165, 12.902], [5.305, 10.146, 15.406], [8.935, 1.88, 20.489], [2.215, 8.877, 21.877], [4.801, 0.129, 20.778], [6.972, 10.228, 13.093], [10.048, 3.631, 20.778], [5.991, 5.267, 18.202], [6.213, 5.375, 20.295], [8.706, 6.032, 14.627], [4.874, 6.904, 18.659], [9.922, 7.345, 18.693], [8.614, 7.127, 22.303], [3.362, 0.128, 22.302], [3.686, 5.379, 20.49], [7.304, 1.499, 16.306], [0.921, 7.13, 22.249], [9.172, 4.034, 16.246], [6.172, 3.628, 22.253], [0.964, 8.877, 20.292], [3.362, 3.628, 22.305], [2.214, 5.378, 21.877], [8.613, 0.128, 22.302], [7.467, 8.877, 21.879], [2.358, 10.362, 18.059], [2.215, 1.876, 21.878], [10.34, 0.215, 18.744], [0.963, 5.379, 20.291], [3.008, 2.57, 14.082], [8.432, 9.117, 18.129], [2.373, 7.507, 17.588], [3.685, 1.88, 20.489], [8.937, 8.878, 20.488], [8.934, 5.379, 20.487], [9.372, 5.359, 18.018], [7.832, 0.505, 18.493], [10.011, 9.171, 16.828], [10.652, 2.989, 14.225], [8.613, 3.63, 22.305], [6.213, 1.87, 20.295], [1.007, 8.862, 18.14], [0.962, 1.869, 20.293], [4.147, 3.805, 15.252], [4.95, 0.262, 18.63], [7.465, 1.876, 21.879], [3.789, 0.66, 14.617], [7.316, 10.237, 15.048], [2.652, 5.504, 17.488], [1.466, 1.592, 18.322], [0.727, 3.705, 15.984], [4.8, 3.63, 20.782], [5.874, 1.862, 17.937], [3.362, 7.128, 22.303], [6.213, 8.876, 20.295], [7.03, 8.988, 16.876], [10.051, 0.129, 20.776], [7.465, 5.378, 21.88], [3.685, 8.878, 20.488], [0.922, 3.63, 22.247], [4.8, 7.13, 20.778], [6.172, 0.129, 22.251], [0.921, 0.129, 22.249], [2.16, 3.393, 17.652], [8.795, 2.058, 17.601], [7.64, 6.206, 17.678], [10.051, 7.129, 20.776], [8.596, 4.607, 14.898], [2.478, 9.968, 15.342], [1.975, 2.366, 12.878], [4.554, 5.214, 16.713], [3.544, 0.544, 10.429], [10.744, 1.829, 16.73], [0.365, 9.705, 14.378], [4.518, 8.939, 17.328], [5.816, 4.335, 14.36]]}, "run_times": ["melt and quench of 2 cells with the learned potential PET-MAD, 64 runs (153 atoms): 1,815 to 4,744 s each on 4 vCPUs (AMD EPYC, Intel Xeon).", "r²SCAN relaxation, 127 runs (153 atoms): 96 to 649 s each on 16 vCPUs (AMD EPYC, Intel Xeon).", "HSE06 single point, 4 runs (153 atoms): 370 to 755 s each on 16 vCPUs (AMD EPYC, Intel Xeon)."]}